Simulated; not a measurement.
{"formula": "AgCuCdSiS4", "space_group": "I-4", "property": "band gap", "method": {"name": "HSE06, without phonons or spin–orbit coupling, but for the values that name the coupling", "program": "dft", "known_error": "In our tests on 80 compounds of Cu or Ag, HSE06 missed the measured gap by 0.35 eV on average, and was usually too narrow."}, "structure": {"cell": {"a": 5.555, "c": 10.662}, "sites": [["Ag", "2a", 0, 0, 0], ["Cu", "2b", 0, 0, 0.5], ["Cd", "2c", 0, 0.5, 0.25], ["Si", "2d", 0, 0.5, 0.75], ["S", "8g", 0.1992, 0.2644, 0.6291]], "relaxed_in": "r²SCAN", "starting_structure": "a calculated one from the Open Quantum Materials Database"}, "values": {"band_gap_eV": 2.12, "gap_type": "direct", "valence_top_at": "Γ", "conduction_bottom_at": "Γ", "least_direct_gap_eV": 2.12, "band_gap_with_spin_orbit_eV": 2.09}, "ground_state": {"method": "r²SCAN", "program": "dft", "energy_above_hull_meV_per_atom": 11, "band_gap_eV": 1.27, "magnetic_order": "none"}, "notes_on_the_results": {"notes": ["The gap with spin–orbit coupling is HSE06's, less the 0.03 eV that the coupling takes from the gap in r²SCAN on this structure."]}, "run_times": {"this_property": ["HSE06 single point with band energies (8 atoms, 5×5×5 k-mesh, bands at 1 k-point): 36 s on 16 vCPUs (AMD EPYC).", "r²SCAN+SOC single point with band energies (8 atoms, 4×4×4 k-mesh, with a search for the band edges): 33 s on 16 vCPUs (AMD EPYC).", "Together these used 18 vCPU-minutes.", "Of these, the runs added for a study of the band edges with spin–orbit coupling used 8.8 vCPU-minutes."]}}